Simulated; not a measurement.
{"formula": "Zn2GaAl3", "space_group": "P6_3/mmc", "property": "plasma frequency and Fermi velocity", "method": {"name": "r²SCAN", "program": "The DFT code and BoltzTraP2 26.3.1", "known_error": "In our tests on 28 metals, its plasma frequencies missed the measured ones by 13% in the median and were mostly too high, most of all in the magnets Fe and FeSn, at 1.7 and 2.6 times the measured."}, "notes": ["BoltzTraP2 interpolated the bands from 1496 irreducible k-points. The sums over the Fermi surface are at 300 K, without spin–orbit coupling. The plasma frequency is Drude's, unscreened. All electrons are taken to have one mean free path λ, which isn't calculated. Correlations that make electrons heavier are left out."], "values": {"plasma_frequency_eV": 8.33, "rms_fermi_velocity_1e5_m_per_s": 11.9, "resistivity_times_mean_free_path_1e-16_ohm_m2": 9.19, "lowest_plasma_frequency_eV": 8.13, "highest_plasma_frequency_eV": 8.43, "resistivity_times_mean_free_path_along_best_axis_1e-16_ohm_m2": 8.59, "resistivity_times_mean_free_path_along_worst_axis_1e-16_ohm_m2": 10.7}, "structure": {"cell": {"a": 2.832, "c": 26.969}, "sites": [["Zn", "4f", "1/3", "2/3", 0.0819], ["Ga", "2b", 0, 0, 0.25], ["Al", "2a", 0, 0, 0], ["Al", "4f", "1/3", "2/3", 0.6637]], "relaxed_in": "r²SCAN", "starting_structure": "a calculated one from the Alexandria database"}, "ground_state": {"method": "r²SCAN", "program": "dft", "energy_above_hull_meV_per_atom": 47, "magnetic_order": "none"}, "notes_on_the_results": {"notes": ["The plasma frequency is 8.43 eV in the ab plane and 8.13 along c, with a root mean square of 8.33. On their own k-mesh, these sums have 0.29 states per eV and atom at the Fermi level.", "The resistivity times λ is 8.59 × 10⁻¹⁶ Ω m² in the ab plane and 10.7 along c, with a harmonic mean of 9.19."]}, "run_times": {"this_property": ["r²SCAN single point with band energies (12 atoms, 392 k-points, bands at 60 k-points): 15 s on 4 vCPUs (AMD EPYC).", "r²SCAN single point with band energies, 8 runs (12 atoms, 392 k-points): from 9 s (bands at 306 k-points) to 27 s (bands at 1,496 k-points) on 16 vCPUs (AMD EPYC), summing to 2.2 min.", "BoltzTraP2, band interpolation and Boltzmann transport, 5 runs (12 atoms, 12 bands): from 16 s (112 irreducible k-points) to 36 s (1,496 irreducible k-points) on 4 vCPUs, summing to 1.9 min.", "Together these used 44 vCPU-minutes."]}}